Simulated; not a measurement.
{"formula": "U3O6S2", "space_group": "Amm2", "property": "effective masses", "method": {"name": "r²SCAN+U without spin–orbit coupling or phonons, as the bare bands' conductivity masses, averaged over each edge's carriers at 300 K", "program": "The DFT code and BoltzTraP2 26.3.1", "known_error": "We have no test on magnets or on bands as narrow as its electrons', whose masses depend strongly on the functional and the U, and whose real carriers often hop as small polarons."}, "notes": ["A carrier's mass is the harmonic mean over directions.", "The distance to the next band is the least at one k-point, among the states within 0.1 eV of the edge.", "The moments are held in their order, which a real crystal may have lost at 300 K. Another order, even of nearly the same energy, can halve or double a heavy mass.", "These masses can depend strongly on the U, and with the same U two codes differed by a quarter in one of our tests. Real carriers in such a crystal may hop as small polarons, which are left out.", "In reality an actinide's 5f bands are much changed by spin–orbit coupling and by correlation, which are left out, so the figures for any edge that is made of them are only a rough guide.", "The remaining notes are on the crystal's structure and ground state.", "The ground state's moments on uranium are the spins alone, without the orbital moments that spin–orbit coupling brings. The real moments on uranium, and their order, may be quite different, or they may vanish.", "The ground state's two gaps alone don't show whether spin–orbit coupling has inverted the bands.", "In our tests on UO₂, CeO₂ and CeF₃, the gap in r²SCAN+U was about 1 to 3 eV too narrow (against the measured gaps in Chen and Kaltsoyannis, J. Phys. Chem. C 126, 11426, 2022; Lukens et al., Chemical Science, 2023; and Itoh et al., Journal of Luminescence, 2009).", "With spin–orbit coupling a gap in r²SCAN+U is usually too narrow, unless the bands are inverted, so it needn't be nearer the real one than the gap without.", "r²SCAN+U can choose the wrong magnetic order, or give one to a crystal that really has none."], "caution": "Some of these results are doubtful; see the notes after them.", "values": {"electron_mass_mₑ": 16, "electron_masses_by_direction_mₑ": {"along c": 12, "along b": 14, "along a": 28}, "electron_density_of_states_mass_mₑ": 16, "effective_density_of_conduction_states_at_300_K_per_cm3": 1.6e+21, "distance_to_the_next_conduction_band_of_its_spin_eV": 0.0, "hole_mass_mₑ": 0.6, "hole_masses_by_direction_mₑ": {"along b": 0.31, "along c": 0.66, "along a": 4.1}, "hole_density_of_states_mass_mₑ": 0.87, "effective_density_of_valence_states_at_300_K_per_cm3": 2.1e+19, "distance_to_the_next_valence_band_of_its_spin_eV": 0.08}, "structure": {"cell": {"a": 4.122, "b": 12.303, "c": 7.616}, "sites": [["U", "2a", 0, 0, 0], ["U", "4d", 0, 0.1838, 0.3636], ["O", "2a", 0, 0, 0.291], ["O", "2b", 0.5, 0, 1.0027], ["O", "4d", 0, 0.1657, 0.0753], ["O", "4e", 0.5, 0.1829, 0.3643], ["S", "4d", 0, 0.1184, 0.705]], "relaxed_in": "r²SCAN+U (U = 1 eV on uranium)", "starting_structure": "a calculated one, made by putting other elements into a structure from the Materials Project or the Crystallography Open Database and relaxing it with the learned potential PET-OMat"}, "ground_state": {"method": "r²SCAN+U", "program": "dft", "energy_above_hull_meV_per_atom": 206, "magnetic_order": "antiferromagnetic"}, "notes_on_the_results": {"notes": ["Spin–orbit coupling, which is left out, takes much of r²SCAN+U's gap, so the real masses may be far from these, and even several times lighter.", "HSE06 puts a band edge in another valley, so the masses may differ from these.", "The gap of these bands, 0.77 eV, is well under HSE06's, 1.45, so their edges may be other states than the real ones, or have other shapes.", "The magnetic cell is twice as large as the crystal's primitive cell. That folds the bands, so the next band can be the same one, brought from another wavevector."]}, "run_times": {"this_property": ["r²SCAN+U single point with band energies, 6 runs (22 atoms, 90 k-points, spin-polarised): from 90 s (bands at 34 k-points) to 6.1 min (bands at 320 k-points) on 16 vCPUs, summing to 23 min.", "BoltzTraP2, band interpolation and Boltzmann transport (22 atoms, 28 bands, 478 irreducible k-points): 24 s on 4 vCPUs (AMD EPYC).", "Together these used 6.2 vCPU-hours."]}}